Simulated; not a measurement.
{"formula": "NaIn(TeO3)2", "space_group": "Pbca", "property": "relaxed structure and ground state", "method": {"name": "r²SCAN", "program": "VASP 6.6.1", "in_general": "The crystal is relaxed with density functional theory in VASP, a plane-wave PAW code, using r²SCAN, a meta-GGA functional, with spin. DFT starts from a learned potential's guess (PET-MAD or PET-OMat) where that lies near the starting structure, and from the starting structure too where the guess goes far. A few collinear magnetic orders are tried wherever a moment survives, and the relaxation keeps the starting symmetry unless such an order lowers it. All this is at 0 K, for perfectly ordered crystals, without zero-point energy, spin–orbit coupling, a Hubbard U or long-range dispersion forces. VASP gives the energies, forces and stresses, and our own optimiser moves the atoms and the cell, with the stress corrected for the finite cutoff."}, "structure": {"cell": {"a": 8.309, "b": 13.621, "c": 10.65}, "sites": [["Na", "8c", 0.1073, 0.1419, 0.2679], ["In", "8c", 0.2057, 0.0135, 0.0032], ["Te", "8c", 0.0304, 0.0816, 0.7183], ["Te", "8c", 0.1527, 0.7448, 0.0174], ["O", "8c", 0.0009, 0.5133, 0.6271], ["O", "8c", 0.099, 0.7328, 0.6836], ["O", "8c", 0.1042, 0.5324, 0.1339], ["O", "8c", 0.1596, 0.1684, 0.0466], ["O", "8c", 0.1838, 0.5552, 0.8301], ["O", "8c", 0.2359, 0.1388, 0.4755]], "relaxed_in": "r²SCAN", "starting_structure": "a measured one from the Crystallography Open Database", "before_relaxation": {"space_group": "Pbca", "cell": {"a": 8.265, "b": 13.568, "c": 10.673}, "sites": [["Na", "8c", 0.1225, 0.145, 0.2648], ["In", "8c", 0.2052, 0.013, 0.0023], ["Te", "8c", 0.0307, 0.0799, 0.7187], ["Te", "8c", 0.1513, 0.7446, 0.0192], ["O", "8c", 0.0008, 0.5136, 0.6263], ["O", "8c", 0.1062, 0.7336, 0.6857], ["O", "8c", 0.1076, 0.533, 0.1338], ["O", "8c", 0.1596, 0.1678, 0.0417], ["O", "8c", 0.1824, 0.5548, 0.8313], ["O", "8c", 0.2391, 0.139, 0.4761]]}}, "values": {"volume_Å3_per_atom": 15.07, "density_g_per_cm3": 5.39, "formation_energy_eV_per_atom": -1.478, "cohesive_energy_eV_per_atom": 3.96, "band_gap_eV": 3.55, "least_direct_gap_eV": 3.55, "magnetic_order": "none"}, "measured": ["Measured at 298 K: a = 8.265 Å, b = 13.568 Å and c = 10.673 Å (Bae et al., Inorganic Chemistry, 2014; COD 4341254). The relaxed volume is 0.7% larger. In the measured cell, the relaxed fractional coordinates put every atom within 0.14 Å of its measured place."], "notes_on_the_results": {"notes": ["Relaxed NaIn(TeO₃)₂: space group Pbca, 80 atoms in the primitive cell, 15.07 Å³ per atom, 5.39 g/cm³", "Neighbours: Na has 8 O at 2.42 to 3.16 Å. In has 6 O at 2.12 to 2.21 Å [InO₆ octahedron, angles 77 to 102°]. Te1 and Te2 have 3 O at 1.85 to 1.91 Å [TeO₃ trigonal pyramid]. O1 has 1 Te at 1.91 Å, 2 In at 2.18 and 2.21 Å and 1 Na at 2.74 Å. O2 has 1 Te at 1.85 Å and 2 Na at 2.47 and 3.11 Å. O3 has 1 Te at 1.90 Å, 1 In at 2.12 Å (Te–O–In 117°) and 2 Na at 2.53 and 3.16 Å. O4 and O6 have 1 Te at 1.89 to 1.90 Å, 1 In at 2.15 to 2.19 Å and 1 Na at 2.42 to 2.46 Å. O5 has 1 Te at 1.89 Å, 1 In at 2.14 Å (Te–O–In 134°) and 1 Na at 2.84 Å. The shortest Na–Te distance is 3.26 Å, Na–In 3.42 Å and In–In 3.44 Å.", "Formation energy: −1.478 eV per atom, from bcc Na (space group Im-3m), tetragonal In (space group I4/mmm), trigonal Te (space group P3_121) and O₂ molecules.", "Magnetism: no moments survive from a start with parallel spins.", "Band gap (r²SCAN): 3.55 eV, direct, at Γ."]}, "run_times": {"this_calculation": ["The learned potential PET-MAD, first guess at the structure, which DFT may not use (80 atoms): 17 s on 4 vCPUs (AMD EPYC).", "VASP, r²SCAN single point, 2 runs (80 atoms): 44 min (24 k-points) and 48 min (8 k-points, spin-polarised, light settings) on 16 vCPUs (AMD EPYC).", "The learned potential PET-OMat, finite-difference Hessian to precondition DFT's relaxation (80 atoms): 15 s on 4 vCPUs (Intel Xeon).", "VASP, r²SCAN relaxation (80 atoms, 8 k-points, 5 steps): 2.2 h on 32 vCPUs (Intel Xeon).", "VASP, r²SCAN single point with band energies (80 atoms, 12 k-points, bands at 57 k-points): 3.1 h on 16 vCPUs (AMD EPYC).", "Together these used 145 vCPU-hours."]}}